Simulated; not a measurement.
{"material": "amorphous Si₈₂Ta₁₈ oxynitride with 22% N", "family": "silicate, aluminate and oxynitride glasses", "design": {"Al": 0, "Mg": 0, "Sr": 0, "La": 0, "Y": 0, "Sc": 0, "Ta": 18, "Ti": 0, "nitrogen": 22}, "nominal_atomic_percent": {"Si": 28.44, "Ta": 6.24, "O": 50.94, "N": 14.37}, "method": "A learned potential (a NEP fitted to r²SCAN) cooled 16 melts of about 399 atoms from 4068 K at 7 K/ps in LAMMPS. Anions were kept from pairing in the melts, and any percentage of N in the name is of the anions. The densities and neighbours are the potential's, at 300 K, over the 16 that stayed amorphous. The mean coordination counts the anions around a cation, which lie within 2.1 Å of Si and 2.6 Å of Ta, or 0.1 Å more for nitrogen. The neighbours are counted in the same way. The rest are means over small cells, which the potential quenched faster. r²SCAN in the DFT code relaxed the atoms without spin, in a cell whose volume the potential had set, and HSE06 was run on the result. A gap lies between a cell's highest filled and lowest empty levels at Γ, so tail and defect states count. The formation energy is from the elements' crystals and O₂ and N₂ molecules, with no correction. The quench is many orders of magnitude faster than any real melt's, and the glass has no hydrogen or pores, so a deposited film may be denser or lighter. This composition may crystallise, unmix or lose nitrogen when it is really melted.", "check_against_measurements": {"summary": "This method's density was compared with 56 measurements on bulk silicate, aluminate and oxynitride glasses, of which 23 were new after the potential's last refit. It was 4% low on average and 11% low at worst, in the only glass with Ta, and a change between two glasses was off by 3.7% (root mean square). Only one glass had Ti, and every one with nitrogen also had Mg, Sr, Sc, Y or La. The number density is the same quantity over the known mean mass, so it has the same errors. No deposited film was compared, and nor was any gap, formation energy or coordination number.", "properties": {"density": {"bar": "met", "least_change_taken_as_resolved": "8%"}, "number density": {"bar": "met", "least_change_taken_as_resolved": "8%"}}}, "density_g_per_cm3": {"mean": 3.434, "standard_error": 0.019}, "atoms_per_nm3": {"mean": 70.234, "standard_error": 0.407}, "mean_coordination": {"mean": 4.156, "standard_error": 0.006}, "formation_energy_ev_per_atom": {"mean": -2.417, "standard_error": 0.007}, "r2scan_gap_ev": {"mean": 2.525, "standard_error": 0.192}, "hse06_gap_ev": {"mean": 3.469, "standard_error": 0.198}, "each_glass_density_g_per_cm3": [3.476, 3.493, 3.419, 3.384, 3.485, 3.353, 3.454, 3.591, 3.388, 3.461, 3.467, 3.434, 3.371, 3.251, 3.464, 3.453], "neighbours": {"Si": {"O": {"number": 2.938, "distance_angstrom": 1.632}, "N": {"number": 1.063, "distance_angstrom": 1.728}}, "Ta": {"O": {"number": 3.176, "distance_angstrom": 1.959}, "N": {"number": 1.688, "distance_angstrom": 2.01}}}, "small_cells": {"asked": 6, "relaxed": 6, "with_hse06": 6, "whose_relaxation_ended_early": 0, "with_crystalline_order": 0}, "run_times": ["a learned potential's quench at 7 K/ps in LAMMPS, 4 melts to a run, 4 runs (398 atoms): 3,648 to 5,064 s each on 4 vCPUs (AMD EPYC).", "a learned potential's quench of 6 small cells in LAMMPS (78 atoms): 178 s on 4 vCPUs (AMD EPYC).", "r²SCAN relaxation, 6 runs (78 to 80 atoms): 36 to 111 s each on 16 vCPUs (AMD EPYC, Intel Xeon).", "r²SCAN single point, 6 runs (78 to 80 atoms): 8 to 12 s each on 16 vCPUs (AMD EPYC, Intel Xeon).", "HSE06 single point, 6 runs (78 to 80 atoms): 17 to 32 s each on 16 vCPUs (AMD EPYC, Intel Xeon)."]}